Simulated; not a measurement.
{"formula": "Mg3Zr3N", "space_group": "Fd-3m", "property": "orbital make-up of the electronic states", "method": {"name": "r²SCAN, with Löwdin's projections of the states", "program": "our DFT code", "known_error": "In our tests on 61 crystals, our DFT code and VASP agreed within 0.05 eV on a centre and 1 point on a share nine times in ten, but another choice of orbitals often changes a share by 10 to 60% of itself, and typically moves a centre by 0.1 eV, or by 0.3 for an early metal's d and 0.7 for a metal's p."}, "notes": ["Our DFT code projects the states on free atoms' orbitals, made orthogonal by Löwdin's method, and our own script averages over energy, so counts and shares are approximate.", "A shell's centre is the mean energy of the middle 80% of its filled states, over all its element's atoms, and its marks are the means around their 10% and 90% points. Its count includes its share of the bonds, so a formally empty shell has one too.", "What a shell has below the lowest energy that is counted, as in the 2s bands of N, O and F, is left out, so its count can be short.", "Energies are from the Fermi level, and states are counted down to −12 eV. A shell may have gaps between its marks, so its centre is a mean and needn't be a level. Weight in a distant band can pull a mark far out, and the centre too.", "Densities of states are of both spins, and are converged to about 5%, except beside narrow peaks and in dips. Those at the Fermi level are averaged over about 0.1 eV, so beside a steep edge they take in its tail.", "The rest of the states lies in shells that aren't named, such as most elements' outer s, or in no orbital, as between the atoms. Most metals' empty p shells aren't projected on, so their neighbours' counts and shares take in part of that weight."], "caution": "The crystal's structure or ground state is in some doubt; see the notes after the results.", "values": {"filled_shells": {"Zr 4d": {"electrons_per_atom": 3.1, "centre_eV": -1.59, "lower_mark_eV": -4.4, "upper_mark_eV": -0.2}, "N 2p": {"electrons_per_atom": 4.1, "centre_eV": -4.32, "lower_mark_eV": -5.3, "upper_mark_eV": -3.2}}, "states_at_the_fermi_level_per_eV_per_atom": 0.68, "mean_states_per_eV_per_atom_in_ranges_from_the_fermi_level": {"−1.5 to 0 eV": 0.71, "−0.3 to 0 eV": 0.8, "0 to 0.3 eV": 0.68, "0 to 1.5 eV": 0.46}, "shares_at_the_fermi_level_percent": {"Zr 4d": 71, "N 2p": 2, "the rest": 28}, "states_at_the_fermi_level_per_eV_per_atom_of_its_element": {"Zr 4d": 1.11, "N 2p": 0.084}}, "structure": {"origin_choice": 2, "cell": {"a": 12.786}, "sites": [["Mg", "16c", 0, 0, 0], ["Mg", "32e", 0.2099, 0.2099, 0.2099], ["Zr", "48f", 0.4494, 0.125, 0.125], ["N", "16d", 0.5, 0.5, 0.5]], "relaxed_in": "r²SCAN", "starting_structure": "a calculated one from the Alexandria database"}, "ground_state": {"method": "r²SCAN", "program": "our DFT code", "energy_above_hull_meV_per_atom": 93, "magnetic_order": "ferromagnetic", "kind_of_order_is_decided_in_this_method": false}, "notes_on_the_results": {"notes": ["Within 1.5 eV of the Fermi level the density of states, per eV and atom and averaged over about 0.1 eV, is highest (0.87) at −0.25 eV. It stays above half of that from −1.53 to +0.33 eV, which reaches beyond those 1.5 eV. Within 1.5 eV of the Fermi level it is lowest (0.32) at +1.35 eV.", "The remaining notes are on the crystal's structure and ground state.", "The magnetic order is undecided, since a rougher run with opposed spins, which are slight within the atomic spheres, ended near or below parallel spins and wasn't followed up. DFT often gives a metal weak moments that the real one lacks, so this one's may not be real."]}, "run_times": {"this_property": ["Our DFT code, r²SCAN single point with density of states (28 atoms, 5×5×5 k-mesh, 9×9×9 k-mesh for the density of states, spin-polarised): 68 s on 16 vCPUs (AMD EPYC)."]}}